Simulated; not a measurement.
{"formula": "YbRh2SiP", "space_group": "I4mm", "property": "optical response and colour of a metal", "method": {"name": "r²SCAN", "program": "dft", "known_error": "In our tests on 21 metals, its reflectance near 633 nm missed the measured one by 4 percentage points in the median, but by 19 to 28 in copper, TiN and AuAl₂, and in an earlier test by 38 in VN."}, "notes": ["The spectrum is that of independent particles, without local fields or spin–orbit coupling. The free electrons' damping isn't calculated, but taken as 0.1 eV. The transitions between bands are smeared by 0.1 eV, and their lifetimes, which would smooth peaks and dips, are left out.", "A reflectance is a flat surface's at normal incidence, and the colour is that of its mirror reflection in daylight. They and ε are means over polarisations. The film is free-standing and has that mean ε, and the sunlight is AM1.5G. The sphere is far smaller than the wavelength, and a value for a range is a mean over photon energy.", "Correlation, which makes the electrons of a narrow f band heavier, is left out, so the real plasma energies are probably lower. r²SCAN misplaces the f levels of Yb, so the transitions from or to them are unreliable.", "The lowest plasmon is taken as the first energy at which ε₁ rises through zero with an ε₂ under 2, or under 5 if that zero is sharp. The strongest peak of energy loss can lie far higher. Over 8 eV ε₁ often grazes zero, so the plasmon can be many eV wide, and another zero could have counted. Its energy hasn't been tested against measurement.", "The remaining notes are on the crystal's structure and ground state.", "r²SCAN binds trivalent Yb too weakly, by about 0.6 eV for each Yb atom beyond its usual error, and divalent YbCl₂ by 0.4, in our tests against measurement. It also puts Yb's filled 4f levels too high, which narrows the gap of a compound of divalent Yb or closes it."], "caution": "The crystal's structure or ground state is in some doubt; see the notes after the results.", "structure": {"cell": {"a": 3.99, "c": 9.852}, "sites": [["Yb", "2a", 0, 0, 0], ["Rh", "4b", 0, 0.5, 0.2472], ["Si", "2a", 0, 0, 0.3788], ["P", "2a", 0, 0, 0.6145]], "relaxed_in": "r²SCAN", "starting_structure": "a calculated one from the Open Quantum Materials Database"}, "values": {"unscreened_plasma_energy_of_free_electrons_eV": 3.43, "least_unscreened_plasma_energy_over_polarisations_eV": 3.14, "polarisation_of_plasmon_and_onset": "along c", "lowest_plasmon_eV": 17.11, "interband_onset_eV": null, "reflectance_percent": {"450 nm": 41, "550 nm": 47, "633 nm": 55, "650 nm": 56}, "permittivity_at_633_nm": {"ε1": -3.1, "ε2": 17}, "interband_ε2": {"0.5 eV": 67, "0.75 eV": 45, "1 eV": 34, "1.25 eV": 27, "1.5 eV": 18, "2 eV": 16, "3 eV": 10, "5 eV": 6.1}, "plasmonic_quality_−ε1/ε2_at_633_nm": 0.18, "colour_CIELAB": {"L*": 75, "a*": 1, "b*": 7, "C*": 7}, "sunlight_absorbed_by_an_opaque_piece_percent": 44, "daylight_through_a_10_nm_film_percent": 31, "width_of_hyperbolic_range_eV": 0.0, "absorption_of_a_small_sphere_in_water_um2_per_um3": {"400 to 700 nm": 19, "700 to 1350 nm": 5.8}, "mean_interband_ε2_from_800_to_2500_nm": 37}, "ground_state": {"method": "r²SCAN", "program": "dft", "energy_above_hull_meV_per_atom": 0, "magnetic_order": "none"}, "notes_on_the_results": {"notes": ["The free electrons' plasma energy is 3.43 eV (3.1 across c and 3.9 along c). The plasmon is given for light polarised along c, where the crystal conducts best. That polarisation's ε₁ first rises through zero at 2.72 eV, but with an ε₂ of 8.8 that is too damped to count as a plasmon. The lowest zero that is sharp, or has little loss, is the plasmon at 17.11 eV.", "For light polarised along c, the ε₂ of the transitions between bands is already over 1 at 0.3 eV, the lowest energy that is looked at, so no onset is given. A clear window, in which it stays under 1 just above the plasmon, is looked for only where the plasmon lies under 5 eV.", "Between 0.5 and 5 eV, a small sphere of it in water absorbs with its most prominent peak at 4.96 eV, where its cross-section for each volume is 64 μm² per μm³ and ε is −0.33 + 5.7i for the polarisation that absorbs most. The sphere's plasmon needs ε₁ near −3.5 and a small ε₂.", "From 4.33 eV to 5.03 eV, ε₁ is negative for one polarisation and positive for another, and that is the widest of several such stretches. But to count as hyperbolic it has to be larger in size than ε₂ in both, and no such range is 0.05 eV wide. Within that stretch it comes nearest at 4.80 eV, where ε is −1.0 + 6.7i across c and 1.6 + 8.4i along c.", "The remaining notes are on the crystal's structure and ground state.", "Spin–orbit coupling takes the ground state's density of states at the Fermi level from 0.60 to 1.04 per eV per atom. So large a change may come from a sharp peak, and is then unreliable."]}, "run_times": {"this_property": ["r²SCAN single point with independent-particle optics (5 atoms, 864 k-points, 74 bands, k·p interpolation between the k-points): 40 s on 4 vCPUs (AMD EPYC)."]}}